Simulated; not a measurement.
{"formula": "LaHfSbO6", "space_group": "P312", "property": "spin–orbit splittings at the band edges", "method": {"name": "r²SCAN with spin–orbit coupling", "program": "dft", "known_error": "In our tests on 11 semiconductors with no atom heavier than tellurium, r²SCAN's split-off energies were typically 5% under the measured ones (in Carrier and Wei, arXiv:cond-mat/0403409), while its gaps are usually too narrow, and its spin splittings have had only one test against measurement (Sakano et al., arXiv:1205.3005)."}, "notes": ["The bands, and so the gap, were made self-consistent with spin–orbit coupling, with no atom moved.", "Coordinates of k are in the reciprocal axes of the conventional cell.", "The remaining notes are on the crystal's structure and ground state.", "The gap in r²SCAN is typically 20 to 30% too narrow, by our tests."], "values": {"r²SCAN_gap_without_the_coupling_eV": 4.09, "r²SCAN_gap_with_the_coupling_eV": 4.09, "valence_top_at": "near k = (0.42, 0, 0)", "conduction_bottom_at": "Γ", "valence_spin_splitting_meV": 13, "valence_spin_splitting_coefficient_α_eV_Å": 0.06, "conduction_spin_splitting_meV": 0, "conduction_spin_splitting_coefficient_α_eV_Å": "under 0.05"}, "structure": {"cell": {"a": 5.394, "c": 5.153}, "sites": [["La", "1a", 0, 0, 0], ["Hf", "1d", "1/3", "2/3", 0.5], ["Sb", "1f", "2/3", "1/3", 0.5], ["O", "6l", 0.3747, 0.0131, 0.285]], "relaxed_in": "r²SCAN", "starting_structure": "a calculated one, made by putting other elements into a structure from the Materials Project or the Crystallography Open Database and relaxing it with the learned potential PET-OMat"}, "ground_state": {"method": "r²SCAN", "program": "dft", "energy_above_hull_meV_per_atom": 37, "magnetic_order": "none"}, "notes_on_the_results": {"notes": ["Without the coupling, neither edge is a threefold level that lies clear of the other bands, so no split-off energy is given.", "Spins at the valence edge: the band's two branches lie 13 meV apart. The edge lies 0.112 Å⁻¹ from M, where time reversal makes them meet, and 5.5 meV higher than the band there. Near M they part by 2αk, with a linear coefficient α of 0.06 eV Å along [2 1 0], under 0.05 roughly along [0 3 1], and next to nothing at right angles to both. The spins point towards the point or away from it, in a radial pattern, one way where k lies roughly along [0 0 1] and the other way where it lies across that. Their component along any one axis makes up at most 74% of their squared length, with each direction of k weighted by its splitting squared. The points that are equivalent to it, or nearly, have other axes, and over them all the share is 47%. Rashba's pattern makes up 0% of the spins' squared length, with the same weights.", "Spins at the conduction edge: the band's two branches lie within 1 meV of each other. Near Γ they have no splitting that is linear in k, or one with a coefficient under 0.05 eV Å. The fit gives about 0.026, which is too small to be resolved here."]}, "run_times": {"this_property": ["r²SCAN+SOC single point with band energies (9 atoms, 81 k-points, with a search for the band edges over many further k-points): 22 s on 16 vCPUs (AMD EPYC)."]}}